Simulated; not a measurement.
{"material": "PtGe on AlGaN₂(10-10)", "family": "contacts to nitride semiconductors", "design": {"semiconductor": "AlGaN2", "face": "(10-10)", "contact": "PtGe"}, "name": "PtGe on AlGaN₂(10-10)", "semiconductor": "AlGaN2", "semiconductor_face": "(10-10)", "contact": "PtGe", "contact_structure": "MnP type", "contact_space_group": "Pnma", "spin": "none, so any magnetic order is left out", "terminating_element": null, "segregated_element": null, "method": "Periodic cells of alternating semiconductor and contact, each with two interfaces and its own orientation of the contact, which takes the strain. The learned potential PET-MAD chose each cell's endings and arrangement. Our DFT code then relaxed all but the semiconductor's middle in r²SCAN (PAW, 480 eV). A barrier joins r²SCAN's Fermi level to the bulk's HSE06 band edges through the electrostatic potential in that middle, with spin–orbit coupling in the valence edge. It is the named face's, and the interface energy is the mean of that face's and the opposite one's. The interface energy is against the bulk semiconductor and the strained contact, whose strain energy is the learned potential's, at the chemical potentials given, which are in the middle of any range that is left free, and against the pure element for any added atoms. That with no reservoir has each cell at the potentials that favour it least, of those that the two crystals allow with the difference between the two mixed elements held as given. A relaxation has settled once its forces are under 0.12 eV/Å and the next step promises under 0.03 eV, or once they are under 0.35 eV/Å and two steps have gained under 0.03 eV.", "check_against_measurements": {"summary": "This method failed its comparison with measurements on such contacts. Against published electron barriers of 13 contacts on GaN and AlN, it was 1.16 eV off (root mean square), though studies of n-type and p-type layers differ by more than that among themselves. Within one study, the difference between two contacts was 1.00 eV off, which is worse than the 0.42 eV of predicting none. AlGaN₂, BN, most compounds and interface energies are unchecked. That comparison came before the search was made to favour stoichiometric faces, and a rerun of most of its cases was still worse than predicting none. The calculated gaps of GaN and AlN are 3.15 and 5.61 eV, against a measured 3.43 (Liu et al., MRS Proceedings) and 6.02 (Physical Review B 82, 075208, 2010). So these values are this method's, and aren't known to be a real contact's.", "properties": {}}, "notes": ["this face is nonpolar, but the ordered crystal's two sides differ, so the barrier is one side's, and is rough, as the potential's slope in the semiconductor's middle is followed in a straight line to the face", "every interface is clean and at 0 K; the search lets the outer 3 to 4 Å of each crystal mix, which for a reactive metal can take up most or all of the contact, as that may be only 11 Å thick", "the search is short and can miss the lowest arrangement, and the barriers have no image lowering or band bending", "the k-mesh is shifted to leave out the zone's centre, so states at a band's very edge aren't sampled; a negative barrier means that the Fermi level lies in the band, and its size is rough", "VASP supplied the band edges' small steps from the k-mesh to the true extrema, and the spin–orbit shift", "the two mixed elements' chemical potentials differ as the energies of formation of AlN and GaN do, or as nearly as the contact allows", "in choosing the cells, any more or less N than a stoichiometric face has was priced at whichever end of the semiconductor's range of chemical potentials favours it least", "AlGaN₂ is an ordered crystal, which stands for the alloy with equal parts"], "electron_barrier_eV": 2.07, "hole_barrier_eV": 2.11, "hse06_band_gap_eV": 4.18, "interface_energy_J_per_m2": 1.75, "interface_energy_with_no_reservoir_J_per_m2": 1.83, "values_are": "means over the cells", "cells_without_a_result": 0, "barrier_standard_error_eV": 0.22, "barrier_standard_error_is": "from these cells' scatter", "chemical_potentials_against_the_elements_eV": {"Al": -2.6, "Ga": -0.65, "N": -0.65, "Pt": -0.47, "Ge": -0.47}, "cells": [{"contact_face": "(100)", "contact_strains_percent": [-0.1, -5.9], "area_angstrom2": 64.1, "formula": "Al36Ga36Ge33N72Pt31", "electron_barrier_eV": 2.29, "hole_barrier_eV": 1.9, "interface_energy_J_per_m2": 1.65, "rough_electron_barrier_at_the_opposite_face_eV": 1.2, "k_mesh": [4, 4, 1], "largest_force_eV_per_angstrom": 0.108, "relaxation_settled": true, "thickest_mixed_layer_angstrom": 0.0, "contact_atoms": 64, "contact_atoms_over_3.6_angstrom_from_the_semiconductors": 46, "structure_from_the_learned_potential": {"lattice_angstrom": [[3.145, 5.098, 0.0], [-9.436, 5.098, 0.0], [1.452, -3.112, 41.582]], "species": ["Ge", "Ge", "Ge", "Pt", "Pt", "Pt", "Pt", "Pt", "Pt", "Ge", "Pt", "Ge", "Ge", "Ge", "Ge", "N", "Al", "N", "N", "Al", "Al", "N", "Al", "N", "Ga", "Ga", "Ga", "N", "N", "N", "Ga", "N", "Al", "N", "N", "Al", "N", "Al", "Al", "N", "N", "N", "N", "Ga", "Ga", "Ga", "Ga", "Al", "N", "Al", "N", "Al", "N", "Al", "N", "Ga", "N", "Ga", "N", "Ga", "N", "Ga", "N", "Al", "N", "Al", "N", "Al", "N", "Al", "N", "Ga", "N", "Ga", "N", "Ga", "N", "Ga", "N", "Al", "N", "Al", "N", "Al", "N", "Al", "N", "Ga", "N", "Ga", "N", "Ga", "N", "Ga", "N", "Al", "N", "Al", "N", "Al", "N", "Al", "N", "Ga", "N", "Ga", "N", "Ga", "N", "Ga", "N", "Al", "N", "Al", "N", "Al", "N", "Al", "N", "Ga", "N", "Ga", "N", "Ga", "N", "Ga", "N", "Al", "Al", "Al", "Al", "N", "N", "N", "N", "N", "N", "N", "Ga", "N", "Ga", "Ga", "Ga", "Al", "Al", "Al", "N", "Al", "N", "N", "N", "N", "N", "N", "N", "Ga", "Ga", "Ga", "Ga", "Ge", "Ge", "Ge", "Pt", "Ge", "Pt", "Pt", "Pt", "Pt", "Pt", "Ge", "Ge", "Ge", "Ge", "Ge", "Ge", "Pt", "Pt", "Pt", "Pt", "Pt", "Pt", "Ge", "Ge", "Ge", "Ge", "Ge", "Ge", "Pt", "Pt", "Pt", "Pt", "Pt", "Pt", "Ge", "Ge", "Ge", "Ge", "Ge", "Ge", "Pt", "Pt", "Pt", "Pt", "Pt", "Pt", "Ge", "Ge", "Ge"], "cartesian_positions_angstrom": [[-5.05, 3.707, -15.922], [-8.428, 5.321, -16.259], [-2.146, 1.526, -15.934], [-6.961, 7.165, -15.274], [-1.499, 3.616, -14.796], [-4.262, 8.422, -14.95], [1.138, 4.613, -14.328], [-3.833, 5.128, -14.05], [-8.739, 5.584, -13.709], [-6.225, 5.364, -13.72], [-1.129, 5.944, -13.522], [0.03, 2.69, -13.204], [-6.374, 8.446, -13.319], [-3.185, 2.895, -13.208], [-3.074, 7.356, -13.148], [-0.008, 3.226, -11.369], [-0.03, 5.139, -11.397], [-6.309, 8.299, -11.407], [-3.147, 8.216, -11.398], [-9.404, 5.142, -11.318], [-3.128, 5.135, -11.34], [-3.115, 3.265, -11.336], [-6.311, 5.026, -11.263], [1.565, 5.693, -10.496], [-7.865, 7.628, -10.458], [-4.749, 7.6, -10.463], [-1.564, 2.55, -10.431], [-1.57, 5.685, -10.399], [-4.726, 5.652, -10.445], [-7.851, 5.665, -10.388], [-1.546, 7.628, -10.427], [1.576, 3.212, -8.664], [1.566, 5.104, -8.63], [-4.723, 8.291, -8.666], [-1.572, 3.201, -8.633], [-1.57, 5.092, -8.587], [-4.718, 3.212, -8.639], [-7.865, 5.088, -8.576], [-4.712, 5.099, -8.592], [-0.009, 0.578, -7.728], [0.006, 5.676, -7.723], [-3.144, 5.676, -7.714], [-6.29, 5.674, -7.713], [-6.296, 7.639, -7.718], [0.007, 2.543, -7.715], [-3.147, 7.637, -7.718], [-3.146, 2.541, -7.707], [-3.145, 5.105, -5.884], [-3.146, 3.212, -5.912], [0.003, 5.105, -5.889], [0.002, 3.211, -5.916], [-6.289, 5.104, -5.884], [-3.148, 8.308, -5.918], [-0.003, 0.008, -5.89], [-6.291, 8.31, -5.919], [-4.718, 2.55, -4.994], [-1.573, 5.681, -4.994], [-1.573, 2.55, -4.994], [1.573, 5.681, -4.994], [-4.718, 7.647, -4.994], [-4.718, 5.681, -4.994], [1.573, 2.55, -4.994], [-7.864, 5.681, -4.994], [-1.573, 5.109, -3.178], [-1.573, 3.217, -3.178], [1.573, 5.109, -3.178], [1.573, 3.217, -3.178], [-4.718, 5.109, -3.178], [-4.718, 3.217, -3.178], [-7.864, 5.109, -3.178], [-4.718, 8.314, -3.178], [-3.145, 2.55, -2.27], [0.0, 5.681, -2.27], [0.0, 2.55, -2.27], [0.0, 0.584, -2.27], [-3.145, 7.647, -2.27], [-3.145, 5.681, -2.27], [-6.291, 7.647, -2.27], [-6.291, 5.681, -2.27], [0.0, 5.109, -0.454], [0.0, 3.217, -0.454], [0.0, 0.012, -0.454], [-6.291, 8.314, -0.454], [-3.145, 5.109, -0.454], [-3.145, 3.217, -0.454], [-6.291, 5.109, -0.454], [-3.145, 8.314, -0.454], [-1.573, 2.55, 0.454], [1.573, 5.681, 0.454], [1.573, 2.55, 0.454], [-7.864, 5.681, 0.454], [-4.718, 2.55, 0.454], [-1.573, 5.681, 0.454], [-4.718, 7.647, 0.454], [-4.718, 5.681, 0.454], [1.573, 5.109, 2.27], [1.573, 3.217, 2.27], [-7.864, 5.109, 2.27], [-4.718, 8.314, 2.27], [-1.573, 5.109, 2.27], [-1.573, 3.217, 2.27], [-4.718, 5.109, 2.27], [-4.718, 3.217, 2.27], [0.0, 2.55, 3.178], [0.0, 0.584, 3.178], [-6.291, 7.647, 3.178], [-6.291, 5.681, 3.178], [-3.145, 2.55, 3.178], [0.0, 5.681, 3.178], [-3.145, 7.647, 3.178], [-3.145, 5.681, 3.178], [0.0, 0.012, 4.994], [-6.291, 8.314, 4.994], [-6.291, 5.109, 4.994], [-3.145, 8.314, 4.994], [0.0, 5.109, 4.994], [0.0, 3.217, 4.994], [-3.145, 5.109, 4.994], [-3.145, 3.217, 4.994], [1.572, 2.551, 5.898], [-7.863, 5.685, 5.9], [-4.719, 7.648, 5.896], [-4.718, 5.685, 5.909], [-1.573, 2.552, 5.897], [1.572, 5.686, 5.895], [-4.716, 2.554, 5.899], [-1.575, 5.687, 5.902], [1.567, 5.111, 7.697], [-7.864, 5.11, 7.704], [-1.573, 5.115, 7.709], [-4.713, 5.114, 7.721], [-1.569, 3.221, 7.719], [-4.71, 3.221, 7.723], [-4.721, 8.312, 7.724], [1.57, 3.215, 7.726], [-0.002, 5.692, 8.603], [-0.004, 0.579, 8.6], [-6.298, 5.687, 8.627], [-3.139, 7.648, 8.608], [-3.139, 5.69, 8.64], [-6.292, 7.646, 8.62], [-0.007, 2.545, 8.622], [-3.134, 2.559, 8.631], [0.025, 5.12, 10.403], [3.097, 5.09, 10.396], [-6.314, 5.101, 10.424], [-3.144, 8.325, 10.425], [-3.113, 5.124, 10.458], [-3.117, 3.253, 10.452], [0.006, 3.231, 10.448], [-6.301, 8.29, 10.478], [-4.728, 5.707, 11.284], [1.57, 5.742, 11.237], [-1.527, 5.747, 11.312], [-7.92, 5.64, 11.308], [-4.709, 2.645, 11.358], [-7.872, 7.603, 11.331], [-4.693, 7.685, 11.382], [-1.565, 2.581, 11.422], [-4.873, 5.439, 13.189], [-1.057, 5.662, 13.192], [-8.369, 5.134, 13.183], [1.591, 5.553, 13.412], [0.894, 3.219, 13.663], [-4.486, 3.063, 13.778], [-4.285, 8.013, 13.804], [-1.547, 3.266, 13.877], [-6.772, 6.708, 14.278], [-3.02, 5.523, 14.891], [1.615, 5.647, 15.79], [-4.626, 8.907, 16.06], [-1.62, 7.383, 16.063], [-1.604, 3.806, 16.352], [-4.762, 5.58, 16.653], [-7.858, 7.235, 16.429], [0.606, 4.156, 17.53], [-2.399, 5.788, 17.798], [-5.72, 7.554, 17.821], [-2.778, 1.882, 17.586], [-5.986, 3.613, 17.825], [-9.164, 5.336, 17.493], [-0.56, 2.268, 18.746], [-3.676, 3.864, 18.838], [-6.977, 5.635, 18.897], [-0.541, 5.584, 19.564], [-3.804, 7.27, 19.646], [-6.942, 9.066, 19.518], [0.328, 3.597, 20.725], [-2.829, 5.273, 20.726], [-6.076, 7.06, 20.775], [-2.409, 2.404, 20.654], [-5.64, 4.152, 20.678], [-8.873, 5.886, 20.621], [1.563, 5.456, 21.953], [-1.522, 7.229, 21.776], [-4.799, 9.032, 21.821], [-1.508, 3.811, 22.546], [-4.676, 5.576, 22.52], [-8.006, 7.207, 22.632], [0.612, 4.085, 24.033], [-2.398, 5.863, 23.689], [-5.679, 7.53, 23.659], [-2.79, 1.876, 23.664], [-5.978, 3.644, 23.503], [-9.132, 5.255, 23.86], [-0.665, 2.172, 25.002], [-3.664, 3.88, 24.697], [-6.897, 5.654, 24.881]]}, "structure_relaxed_in_r2scan": {"lattice_angstrom": [[3.145, 5.098, 0.0], [-9.436, 5.098, 0.0], [1.342, -3.102, 41.616]], "species": ["Ge", "Ge", "Ge", "Pt", "Pt", "Pt", "Pt", "Pt", "Pt", "Ge", "Pt", "Ge", "Ge", "Ge", "Ge", "N", "Al", "N", "N", "Al", "Al", "N", "Al", "N", "Ga", "Ga", "Ga", "N", "N", "N", "Ga", "N", "Al", "N", "N", "Al", "N", "Al", "Al", "N", "N", "N", "N", "Ga", "Ga", "Ga", "Ga", "Al", "N", "Al", "N", "Al", "N", "Al", "N", "Ga", "N", "Ga", "N", "Ga", "N", "Ga", "N", "Al", "N", "Al", "N", "Al", "N", "Al", "N", "Ga", "N", "Ga", "N", "Ga", "N", "Ga", "N", "Al", "N", "Al", "N", "Al", "N", "Al", "N", "Ga", "N", "Ga", "N", "Ga", "N", "Ga", "N", "Al", "N", "Al", "N", "Al", "N", "Al", "N", "Ga", "N", "Ga", "N", "Ga", "N", "Ga", "N", "Al", "N", "Al", "N", "Al", "N", "Al", "N", "Ga", "N", "Ga", "N", "Ga", "N", "Ga", "N", "Al", "Al", "Al", "Al", "N", "N", "N", "N", "N", "N", "N", "Ga", "N", "Ga", "Ga", "Ga", "Al", "Al", "Al", "N", "Al", "N", "N", "N", "N", "N", "N", "N", "Ga", "Ga", "Ga", "Ga", "Ge", "Ge", "Ge", "Pt", "Ge", "Pt", "Pt", "Pt", "Pt", "Pt", "Ge", "Ge", "Ge", "Ge", "Ge", "Ge", "Pt", "Pt", "Pt", "Pt", "Pt", "Pt", "Ge", "Ge", "Ge", "Ge", "Ge", "Ge", "Pt", "Pt", "Pt", "Pt", "Pt", "Pt", "Ge", "Ge", "Ge", "Ge", "Ge", "Ge", "Pt", "Pt", "Pt", "Pt", "Pt", "Pt", "Ge", "Ge", "Ge"], "cartesian_positions_angstrom": [[-4.921, 3.693, -15.922], [-8.343, 5.358, -16.257], [-2.04, 1.561, -15.961], [-6.872, 7.15, -15.247], [-1.483, 3.694, -14.785], [-4.207, 8.469, -14.945], [1.179, 4.704, -14.311], [-3.825, 5.188, -13.937], [-8.712, 5.64, -13.707], [-6.215, 5.336, -13.732], [-1.088, 6.016, -13.511], [0.092, 2.783, -13.234], [-6.378, 8.507, -13.337], [-3.154, 2.956, -13.223], [-3.044, 7.388, -13.133], [-0.01, 3.243, -11.348], [-0.034, 5.154, -11.422], [-6.307, 8.32, -11.409], [-3.151, 8.234, -11.359], [-9.406, 5.17, -11.342], [-3.166, 5.156, -11.344], [-3.114, 3.282, -11.314], [-6.327, 5.044, -11.279], [1.56, 5.707, -10.483], [-7.868, 7.641, -10.473], [-4.756, 7.612, -10.469], [-1.562, 2.563, -10.443], [-1.583, 5.696, -10.397], [-4.754, 5.667, -10.41], [-7.862, 5.684, -10.369], [-1.544, 7.634, -10.439], [1.575, 3.218, -8.656], [1.563, 5.114, -8.647], [-4.73, 8.297, -8.651], [-1.573, 3.206, -8.621], [-1.577, 5.1, -8.607], [-4.719, 3.211, -8.625], [-7.872, 5.097, -8.585], [-4.724, 5.102, -8.598], [-0.015, 0.585, -7.716], [0.001, 5.68, -7.718], [-3.15, 5.679, -7.706], [-6.298, 5.679, -7.698], [-6.3, 7.642, -7.723], [0.005, 2.549, -7.724], [-3.151, 7.639, -7.726], [-3.146, 2.544, -7.714], [-3.146, 5.106, -5.893], [-3.146, 3.211, -5.902], [0.002, 5.106, -5.9], [0.003, 3.21, -5.908], [-6.291, 5.104, -5.889], [-3.147, 8.307, -5.91], [-0.005, 0.01, -5.898], [-6.291, 8.31, -5.909], [-4.718, 2.55, -4.994], [-1.573, 5.681, -4.994], [-1.573, 2.55, -4.994], [1.573, 5.681, -4.994], [-4.718, 7.647, -4.994], [-4.718, 5.681, -4.994], [1.573, 2.55, -4.994], [-7.864, 5.681, -4.994], [-1.573, 5.109, -3.178], [-1.573, 3.217, -3.178], [1.573, 5.109, -3.178], [1.573, 3.217, -3.178], [-4.718, 5.109, -3.178], [-4.718, 3.217, -3.178], [-7.864, 5.109, -3.178], [-4.718, 8.314, -3.178], [-3.145, 2.55, -2.27], [0.0, 5.681, -2.27], [0.0, 2.55, -2.27], [0.0, 0.584, -2.27], [-3.145, 7.647, -2.27], [-3.145, 5.681, -2.27], [-6.291, 7.647, -2.27], [-6.291, 5.681, -2.27], [0.0, 5.109, -0.454], [0.0, 3.217, -0.454], [0.0, 0.012, -0.454], [-6.291, 8.314, -0.454], [-3.145, 5.109, -0.454], [-3.145, 3.217, -0.454], [-6.291, 5.109, -0.454], [-3.145, 8.314, -0.454], [-1.573, 2.55, 0.454], [1.573, 5.681, 0.454], [1.573, 2.55, 0.454], [-7.864, 5.681, 0.454], [-4.718, 2.55, 0.454], [-1.573, 5.681, 0.454], [-4.718, 7.647, 0.454], [-4.718, 5.681, 0.454], [1.573, 5.109, 2.27], [1.573, 3.217, 2.27], [-7.864, 5.109, 2.27], [-4.718, 8.314, 2.27], [-1.573, 5.109, 2.27], [-1.573, 3.217, 2.27], [-4.718, 5.109, 2.27], [-4.718, 3.217, 2.27], [0.0, 2.55, 3.178], [0.0, 0.584, 3.178], [-6.291, 7.647, 3.178], [-6.291, 5.681, 3.178], [-3.145, 2.55, 3.178], [0.0, 5.681, 3.178], [-3.145, 7.647, 3.178], [-3.145, 5.681, 3.178], [0.0, 0.012, 4.994], [-6.291, 8.314, 4.994], [-6.291, 5.109, 4.994], [-3.145, 8.314, 4.994], [0.0, 5.109, 4.994], [0.0, 3.217, 4.994], [-3.145, 5.109, 4.994], [-3.145, 3.217, 4.994], [1.572, 2.55, 5.907], [-7.862, 5.686, 5.89], [-4.719, 7.648, 5.907], [-4.718, 5.687, 5.899], [-1.574, 2.552, 5.904], [1.572, 5.687, 5.883], [-4.717, 2.554, 5.908], [-1.576, 5.69, 5.889], [1.562, 5.111, 7.699], [-7.869, 5.111, 7.709], [-1.579, 5.117, 7.71], [-4.719, 5.117, 7.726], [-1.576, 3.223, 7.706], [-4.716, 3.224, 7.716], [-4.725, 8.314, 7.719], [1.567, 3.214, 7.718], [-0.007, 5.702, 8.585], [-0.011, 0.586, 8.585], [-6.302, 5.692, 8.617], [-3.143, 7.654, 8.624], [-3.144, 5.698, 8.625], [-6.297, 7.648, 8.636], [-0.015, 2.549, 8.629], [-3.14, 2.565, 8.638], [0.012, 5.126, 10.399], [3.089, 5.097, 10.396], [-6.327, 5.111, 10.433], [-3.147, 8.333, 10.421], [-3.122, 5.135, 10.458], [-3.122, 3.264, 10.435], [-0.016, 3.24, 10.426], [-6.309, 8.299, 10.465], [-4.733, 5.715, 11.283], [1.558, 5.751, 11.215], [-1.533, 5.767, 11.289], [-7.934, 5.654, 11.287], [-4.709, 2.673, 11.379], [-7.89, 7.624, 11.349], [-4.703, 7.708, 11.404], [-1.575, 2.59, 11.425], [-4.847, 5.43, 13.195], [-1.085, 5.642, 13.173], [-8.383, 5.107, 13.179], [1.564, 5.584, 13.41], [0.898, 3.194, 13.628], [-4.45, 3.064, 13.79], [-4.325, 8.03, 13.816], [-1.56, 3.271, 13.859], [-6.768, 6.666, 14.261], [-3.003, 5.609, 14.84], [1.619, 5.589, 15.793], [-4.606, 8.845, 16.083], [-1.564, 7.445, 16.095], [-1.529, 3.783, 16.347], [-4.736, 5.571, 16.657], [-7.82, 7.174, 16.435], [0.678, 4.094, 17.559], [-2.363, 5.754, 17.738], [-5.7, 7.527, 17.851], [-2.714, 1.828, 17.622], [-5.968, 3.607, 17.871], [-9.147, 5.309, 17.488], [-0.526, 2.248, 18.798], [-3.626, 3.848, 18.811], [-6.989, 5.627, 18.914], [-0.543, 5.574, 19.551], [-3.787, 7.268, 19.655], [-6.923, 9.075, 19.559], [0.315, 3.608, 20.758], [-2.82, 5.269, 20.701], [-6.064, 7.033, 20.765], [-2.415, 2.428, 20.7], [-5.611, 4.137, 20.712], [-8.84, 5.904, 20.702], [1.584, 5.494, 21.96], [-1.519, 7.207, 21.798], [-4.739, 9.025, 21.826], [-1.525, 3.833, 22.581], [-4.631, 5.544, 22.512], [-7.928, 7.187, 22.689], [0.661, 4.107, 23.926], [-2.416, 5.864, 23.744], [-5.573, 7.508, 23.62], [-2.803, 1.9, 23.717], [-5.903, 3.63, 23.557], [-9.06, 5.218, 23.917], [-0.618, 2.183, 24.94], [-3.656, 3.903, 24.766], [-6.842, 5.716, 24.928]]}}, {"contact_face": "(001)", "contact_strains_percent": [4.7, -4.8], "area_angstrom2": 64.1, "formula": "Al36Ga36Ge23N72Pt24", "electron_barrier_eV": 1.85, "hole_barrier_eV": 2.33, "interface_energy_J_per_m2": 1.84, "rough_electron_barrier_at_the_opposite_face_eV": 1.81, "k_mesh": [4, 4, 1], "largest_force_eV_per_angstrom": 0.247, "relaxation_settled": true, "thickest_mixed_layer_angstrom": 0.0, "contact_atoms": 47, "contact_atoms_over_3.6_angstrom_from_the_semiconductors": 30, "structure_from_the_learned_potential": {"lattice_angstrom": [[3.145, 5.098, 0.0], [-9.436, 5.098, 0.0], [-2.411, 1.878, 37.381]], "species": ["Ge", "Ge", "Ge", "Ge", "Ge", "Ge", "Pt", "Pt", "Pt", "Pt", "Pt", "Pt", "Ge", "Ge", "N", "Al", "Al", "Al", "N", "Al", "N", "N", "N", "N", "Ga", "Ga", "N", "N", "Ga", "Ga", "Al", "N", "Al", "N", "N", "Al", "Al", "N", "N", "N", "N", "N", "Ga", "Ga", "Ga", "Ga", "Al", "N", "Al", "N", "Al", "N", "Al", "N", "Ga", "N", "Ga", "N", "Ga", "N", "Ga", "N", "Al", "N", "Al", "N", "Al", "N", "Al", "N", "Ga", "N", "Ga", "N", "Ga", "N", "Ga", "N", "Al", "N", "Al", "N", "Al", "N", "Al", "N", "Ga", "N", "Ga", "N", "Ga", "N", "Ga", "N", "Al", "N", "Al", "N", "Al", "N", "Al", "N", "Ga", "N", "Ga", "N", "Ga", "N", "Ga", "N", "Al", "N", "Al", "N", "Al", "N", "Al", "N", "Ga", "N", "Ga", "N", "Ga", "N", "Ga", "N", "Al", "Al", "Al", "N", "Al", "N", "N", "N", "N", "Ga", "N", "N", "Ga", "N", "Ga", "Ga", "Al", "N", "Al", "Al", "Al", "N", "N", "N", "N", "N", "N", "Ga", "Ga", "N", "Ga", "Ga", "Ge", "Ge", "Ge", "Pt", "Pt", "Pt", "Pt", "Pt", "Pt", "Ge", "Ge", "Ge", "Ge", "Ge", "Ge", "Pt", "Pt", "Pt", "Pt", "Pt", "Pt", "Ge", "Ge", "Ge", "Ge", "Ge", "Ge", "Pt", "Pt", "Pt", "Pt", "Pt", "Pt"], "cartesian_positions_angstrom": [[-4.147, 8.972, -16.117], [1.828, 5.047, -15.832], [-0.855, 7.309, -15.88], [-7.638, 6.468, -15.036], [-1.222, 3.104, -14.682], [-3.759, 5.198, -14.55], [-5.016, 7.413, -14.477], [-6.097, 4.792, -14.003], [-3.5, 2.92, -13.587], [-1.481, 5.44, -13.615], [1.46, 5.595, -13.459], [0.502, 2.185, -13.21], [-6.788, 8.497, -13.18], [-2.904, 7.601, -13.103], [-3.187, 3.207, -11.361], [-0.041, 5.033, -11.35], [-6.262, 5.029, -11.389], [-3.047, 5.04, -11.319], [-0.008, 3.15, -11.304], [-0.035, 0.167, -11.275], [-6.302, 8.457, -11.316], [-3.132, 8.223, -11.309], [-4.695, 5.674, -10.543], [-7.803, 5.711, -10.492], [-1.62, 2.546, -10.477], [-4.758, 7.629, -10.488], [1.516, 5.698, -10.402], [-1.556, 5.66, -10.373], [-1.527, 7.605, -10.397], [-7.852, 7.684, -10.408], [-4.709, 5.106, -8.641], [-4.724, 8.298, -8.669], [-7.85, 5.095, -8.632], [-1.587, 3.196, -8.629], [-4.716, 3.22, -8.62], [1.56, 5.104, -8.585], [-1.57, 5.079, -8.57], [1.576, 3.214, -8.599], [-6.283, 5.679, -7.744], [0.014, 0.577, -7.735], [-3.156, 5.683, -7.725], [-0.005, 5.677, -7.691], [-3.15, 7.647, -7.725], [-0.009, 2.542, -7.717], [-6.284, 7.646, -7.712], [-3.147, 2.544, -7.698], [-3.148, 5.109, -5.894], [-3.147, 3.217, -5.899], [0.0, 5.1, -5.881], [-0.001, 3.206, -5.906], [-6.288, 5.106, -5.903], [-3.149, 8.309, -5.915], [0.004, 0.009, -5.897], [-6.287, 8.309, -5.907], [-4.718, 2.55, -4.994], [-1.573, 5.681, -4.994], [-1.573, 2.55, -4.994], [1.573, 5.681, -4.994], [-4.718, 7.647, -4.994], [-4.718, 5.681, -4.994], [1.573, 2.55, -4.994], [-7.864, 5.681, -4.994], [-1.573, 5.109, -3.178], [-1.573, 3.217, -3.178], [1.573, 5.109, -3.178], [1.573, 3.217, -3.178], [-4.718, 5.109, -3.178], [-4.718, 3.217, -3.178], [-7.864, 5.109, -3.178], [-4.718, 8.314, -3.178], [-3.145, 2.55, -2.27], [0.0, 5.681, -2.27], [0.0, 2.55, -2.27], [0.0, 0.584, -2.27], [-3.145, 7.647, -2.27], [-3.145, 5.681, -2.27], [-6.291, 7.647, -2.27], [-6.291, 5.681, -2.27], [0.0, 5.109, -0.454], [0.0, 3.217, -0.454], [0.0, 0.012, -0.454], [-6.291, 8.314, -0.454], [-3.145, 5.109, -0.454], [-3.145, 3.217, -0.454], [-6.291, 5.109, -0.454], [-3.145, 8.314, -0.454], [-1.573, 2.55, 0.454], [1.573, 5.681, 0.454], [1.573, 2.55, 0.454], [-7.864, 5.681, 0.454], [-4.718, 2.55, 0.454], [-1.573, 5.681, 0.454], [-4.718, 7.647, 0.454], [-4.718, 5.681, 0.454], [1.573, 5.109, 2.27], [1.573, 3.217, 2.27], [-7.864, 5.109, 2.27], [-4.718, 8.314, 2.27], [-1.573, 5.109, 2.27], [-1.573, 3.217, 2.27], [-4.718, 5.109, 2.27], [-4.718, 3.217, 2.27], [0.0, 2.55, 3.178], [0.0, 0.584, 3.178], [-6.291, 7.647, 3.178], [-6.291, 5.681, 3.178], [-3.145, 2.55, 3.178], [0.0, 5.681, 3.178], [-3.145, 7.647, 3.178], [-3.145, 5.681, 3.178], [0.0, 0.012, 4.994], [-6.291, 8.314, 4.994], [-6.291, 5.109, 4.994], [-3.145, 8.314, 4.994], [0.0, 5.109, 4.994], [0.0, 3.217, 4.994], [-3.145, 5.109, 4.994], [-3.145, 3.217, 4.994], [1.567, 2.55, 5.882], [-7.86, 5.686, 5.887], [-4.71, 7.644, 5.89], [-4.713, 5.68, 5.908], [-1.577, 2.559, 5.91], [1.567, 5.694, 5.895], [-4.716, 2.553, 5.909], [-1.576, 5.684, 5.914], [-7.855, 5.107, 7.683], [1.563, 5.124, 7.696], [-4.703, 5.106, 7.716], [1.555, 3.231, 7.693], [-1.58, 5.114, 7.724], [-4.695, 8.309, 7.714], [-4.709, 3.212, 7.747], [-1.592, 3.221, 7.753], [0.005, 0.615, 8.552], [-6.3, 7.634, 8.538], [-6.283, 5.676, 8.589], [-0.011, 5.683, 8.641], [0.002, 2.564, 8.622], [-3.141, 5.681, 8.668], [-3.132, 7.651, 8.654], [-3.156, 2.555, 8.686], [-9.391, 5.136, 10.328], [-6.336, 8.364, 10.306], [-0.015, 5.072, 10.421], [-6.299, 5.143, 10.414], [-3.156, 5.109, 10.477], [0.004, 3.196, 10.492], [-3.112, 8.345, 10.507], [-3.177, 3.206, 10.55], [1.59, 5.667, 11.195], [-7.863, 5.696, 11.234], [-4.73, 5.837, 11.253], [-4.786, 7.82, 11.243], [-7.807, 7.579, 11.317], [-1.558, 5.648, 11.411], [-1.568, 2.534, 11.434], [-1.604, 7.695, 11.601], [1.892, 5.06, 12.95], [-1.622, 4.813, 13.167], [-5.039, 5.878, 13.148], [-6.172, 8.134, 13.382], [-1.267, 2.398, 13.958], [-4.814, 3.604, 13.952], [-7.611, 5.746, 13.993], [-2.975, 6.204, 14.621], [0.263, 4.908, 14.744], [-4.029, 8.522, 14.71], [-3.448, 2.13, 15.317], [-0.186, 0.675, 15.422], [-6.879, 6.786, 16.107], [-4.09, 4.763, 16.22], [-0.72, 3.304, 16.352], [1.976, 4.033, 16.916], [-1.385, 5.725, 17.08], [-4.32, 7.362, 16.931], [0.396, 1.574, 17.745], [-2.865, 3.17, 17.684], [-6.087, 4.926, 17.663], [0.87, 5.832, 18.308], [-2.26, 7.655, 18.45], [-5.339, 9.204, 18.282], [1.558, 3.046, 19.378], [-1.841, 4.841, 19.449], [-4.985, 6.31, 19.327], [-1.626, 2.389, 20.125], [-4.161, 4.004, 20.223], [-7.615, 5.7, 19.997], [0.388, 4.795, 20.642], [-3.004, 6.755, 20.848], [-5.708, 8.203, 20.702]]}, "structure_relaxed_in_r2scan": {"lattice_angstrom": [[3.145, 5.098, 0.0], [-9.436, 5.098, 0.0], [-2.356, 1.972, 37.305]], "species": ["Ge", "Ge", "Ge", "Ge", "Ge", "Ge", "Pt", "Pt", "Pt", "Pt", "Pt", "Pt", "Ge", "Ge", "N", "Al", "Al", "Al", "N", "Al", "N", "N", "N", "N", "Ga", "Ga", "N", "N", "Ga", "Ga", "Al", "N", "Al", "N", "N", "Al", "Al", "N", "N", "N", "N", "N", "Ga", "Ga", "Ga", "Ga", "Al", "N", "Al", "N", "Al", "N", "Al", "N", "Ga", "N", "Ga", "N", "Ga", "N", "Ga", "N", "Al", "N", "Al", "N", "Al", "N", "Al", "N", "Ga", "N", "Ga", "N", "Ga", "N", "Ga", "N", "Al", "N", "Al", "N", "Al", "N", "Al", "N", "Ga", "N", "Ga", "N", "Ga", "N", "Ga", "N", "Al", "N", "Al", "N", "Al", "N", "Al", "N", "Ga", "N", "Ga", "N", "Ga", "N", "Ga", "N", "Al", "N", "Al", "N", "Al", "N", "Al", "N", "Ga", "N", "Ga", "N", "Ga", "N", "Ga", "N", "Al", "Al", "Al", "N", "Al", "N", "N", "N", "N", "Ga", "N", "N", "Ga", "N", "Ga", "Ga", "Al", "N", "Al", "Al", "Al", "N", "N", "N", "N", "N", "N", "Ga", "Ga", "N", "Ga", "Ga", "Ge", "Ge", "Ge", "Pt", "Pt", "Pt", "Pt", "Pt", "Pt", "Ge", "Ge", "Ge", "Ge", "Ge", "Ge", "Pt", "Pt", "Pt", "Pt", "Pt", "Pt", "Ge", "Ge", "Ge", "Ge", "Ge", "Ge", "Pt", "Pt", "Pt", "Pt", "Pt", "Pt"], "cartesian_positions_angstrom": [[-4.182, 8.897, -16.144], [1.777, 5.066, -15.79], [-0.813, 7.285, -15.851], [-7.764, 6.559, -14.993], [-1.256, 3.175, -14.794], [-3.997, 5.064, -14.769], [-5.066, 7.404, -14.444], [-6.258, 4.864, -13.992], [-3.45, 2.877, -13.557], [-1.791, 5.491, -13.689], [1.478, 5.632, -13.38], [0.402, 2.354, -13.175], [-6.802, 8.536, -13.18], [-2.945, 7.646, -13.131], [-3.183, 3.219, -11.331], [-0.013, 5.073, -11.348], [-6.272, 5.047, -11.402], [-3.033, 5.056, -11.382], [-0.014, 3.202, -11.238], [-0.052, 0.174, -11.268], [-6.313, 8.464, -11.303], [-3.135, 8.244, -11.311], [-4.697, 5.677, -10.551], [-7.815, 5.718, -10.481], [-1.625, 2.572, -10.449], [-4.758, 7.632, -10.505], [1.525, 5.724, -10.358], [-1.543, 5.672, -10.382], [-1.533, 7.616, -10.411], [-7.855, 7.694, -10.401], [-4.704, 5.109, -8.667], [-4.725, 8.3, -8.67], [-7.853, 5.099, -8.642], [-1.586, 3.21, -8.597], [-4.72, 3.221, -8.615], [1.558, 5.112, -8.574], [-1.568, 5.094, -8.588], [1.578, 3.219, -8.581], [-6.279, 5.679, -7.746], [0.016, 0.581, -7.721], [-3.156, 5.689, -7.726], [-0.008, 5.686, -7.68], [-3.153, 7.65, -7.732], [-0.008, 2.546, -7.712], [-6.28, 7.645, -7.715], [-3.152, 2.551, -7.7], [-3.15, 5.111, -5.903], [-3.148, 3.218, -5.89], [-0.002, 5.101, -5.883], [-0.0, 3.208, -5.894], [-6.288, 5.106, -5.912], [-3.149, 8.308, -5.911], [0.004, 0.008, -5.899], [-6.286, 8.307, -5.902], [-4.718, 2.55, -4.994], [-1.573, 5.681, -4.994], [-1.573, 2.55, -4.994], [1.573, 5.681, -4.994], [-4.718, 7.647, -4.994], [-4.718, 5.681, -4.994], [1.573, 2.55, -4.994], [-7.864, 5.681, -4.994], [-1.573, 5.109, -3.178], [-1.573, 3.217, -3.178], [1.573, 5.109, -3.178], [1.573, 3.217, -3.178], [-4.718, 5.109, -3.178], [-4.718, 3.217, -3.178], [-7.864, 5.109, -3.178], [-4.718, 8.314, -3.178], [-3.145, 2.55, -2.27], [0.0, 5.681, -2.27], [0.0, 2.55, -2.27], [0.0, 0.584, -2.27], [-3.145, 7.647, -2.27], [-3.145, 5.681, -2.27], [-6.291, 7.647, -2.27], [-6.291, 5.681, -2.27], [0.0, 5.109, -0.454], [0.0, 3.217, -0.454], [0.0, 0.012, -0.454], [-6.291, 8.314, -0.454], [-3.145, 5.109, -0.454], [-3.145, 3.217, -0.454], [-6.291, 5.109, -0.454], [-3.145, 8.314, -0.454], [-1.573, 2.55, 0.454], [1.573, 5.681, 0.454], [1.573, 2.55, 0.454], [-7.864, 5.681, 0.454], [-4.718, 2.55, 0.454], [-1.573, 5.681, 0.454], [-4.718, 7.647, 0.454], [-4.718, 5.681, 0.454], [1.573, 5.109, 2.27], [1.573, 3.217, 2.27], [-7.864, 5.109, 2.27], [-4.718, 8.314, 2.27], [-1.573, 5.109, 2.27], [-1.573, 3.217, 2.27], [-4.718, 5.109, 2.27], [-4.718, 3.217, 2.27], [0.0, 2.55, 3.178], [0.0, 0.584, 3.178], [-6.291, 7.647, 3.178], [-6.291, 5.681, 3.178], [-3.145, 2.55, 3.178], [0.0, 5.681, 3.178], [-3.145, 7.647, 3.178], [-3.145, 5.681, 3.178], [0.0, 0.012, 4.994], [-6.291, 8.314, 4.994], [-6.291, 5.109, 4.994], [-3.145, 8.314, 4.994], [0.0, 5.109, 4.994], [0.0, 3.217, 4.994], [-3.145, 5.109, 4.994], [-3.145, 3.217, 4.994], [1.566, 2.55, 5.888], [-7.86, 5.687, 5.876], [-4.709, 7.643, 5.897], [-4.712, 5.68, 5.9], [-1.576, 2.56, 5.917], [1.566, 5.696, 5.885], [-4.717, 2.554, 5.919], [-1.574, 5.685, 5.908], [-7.855, 5.107, 7.677], [1.556, 5.126, 7.691], [-4.701, 5.107, 7.717], [1.556, 3.231, 7.693], [-1.58, 5.116, 7.727], [-4.692, 8.308, 7.715], [-4.713, 3.212, 7.75], [-1.59, 3.22, 7.75], [0.0, 0.623, 8.519], [-6.298, 7.633, 8.545], [-6.286, 5.679, 8.57], [-0.011, 5.687, 8.634], [0.001, 2.571, 8.638], [-3.137, 5.687, 8.656], [-3.133, 7.652, 8.681], [-3.156, 2.557, 8.7], [-9.422, 5.139, 10.29], [-6.335, 8.372, 10.299], [-0.011, 5.086, 10.436], [-6.291, 5.137, 10.395], [-3.149, 5.114, 10.479], [0.004, 3.206, 10.498], [-3.117, 8.349, 10.528], [-3.175, 3.214, 10.538], [1.6, 5.682, 11.179], [-7.88, 5.706, 11.16], [-4.737, 5.853, 11.198], [-4.799, 7.827, 11.276], [-7.817, 7.609, 11.337], [-1.555, 5.668, 11.403], [-1.574, 2.553, 11.462], [-1.593, 7.709, 11.629], [1.986, 5.092, 12.953], [-1.614, 4.89, 13.206], [-5.036, 5.884, 13.099], [-6.362, 7.921, 13.382], [-1.281, 2.465, 13.966], [-4.568, 3.687, 13.943], [-8.053, 5.428, 13.401], [-2.995, 6.46, 14.463], [0.328, 4.967, 14.712], [-3.672, 8.996, 14.963], [-3.362, 2.175, 15.381], [-0.009, 0.782, 15.37], [-6.583, 7.255, 15.931], [-3.9, 4.939, 16.196], [-0.573, 3.362, 16.388], [2.007, 4.305, 16.91], [-1.425, 5.847, 17.031], [-4.184, 7.398, 16.93], [0.847, 1.636, 17.556], [-2.743, 3.267, 17.694], [-6.187, 5.118, 17.248], [0.832, 5.979, 18.308], [-2.125, 7.914, 18.362], [-5.246, 9.355, 18.22], [1.591, 3.216, 19.305], [-1.818, 4.992, 19.4], [-4.997, 6.323, 19.194], [-1.573, 2.495, 20.16], [-4.037, 4.103, 20.214], [-7.436, 5.912, 20.076], [0.377, 4.917, 20.61], [-3.014, 6.913, 20.742], [-5.637, 8.361, 20.561]]}}], "notes_on_the_results": {"notes": ["the search could add or remove atoms at the chemical potentials given, as if from a reservoir, and the interface energy includes what that gained; had the two crystals been their only source, with pure elements left over or the alloy's proportions shifted, the same cells would give 1.83 J/m², or less if those elements reacted in turn"]}, "run_times": ["structure search with the learned potential PET-MAD, 2 runs (191 to 208 atoms): 746 to 1,016 s each on 16 vCPUs (AMD EPYC, Intel Xeon).", "r²SCAN relaxation in our DFT code, 2 runs (191 to 208 atoms): 418 to 523 s each on 16 vCPUs (AMD EPYC, Intel Xeon).", "r²SCAN single point in our DFT code (208 atoms): 2,800 s on 16 vCPUs (Intel Xeon).", "r²SCAN single point in our DFT code (191 atoms): 562 s on 16 vCPUs (AMD EPYC)."]}